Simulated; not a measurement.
{"formula": "EuTiO3Cl", "space_group": "C2/m", "property": "refractive index and optical absorption", "method": {"name": "r²SCAN by independent particles, moved to HSE06's gap, without excitons, local fields, phonons or spin–orbit coupling", "program": "dft", "known_error": "We have no test on magnets, and in our tests on 54 other crystals with direct gaps over 1.2 eV, it missed the refractive index measured below the gap by 3% on average."}, "notes": ["Spin–orbit coupling, which is left out, splits a partly filled f shell, and may change the gap and this spectrum markedly.", "The onsets share the error of HSE06's gap. We have no test on trivalent europium, whose empty 4f level may set the gap, and in our tests on three chalcogenides of divalent europium, whose gaps start from 4f levels, HSE06 was 1 to 1.5 eV narrower than the measured gap.", "The remaining notes are on the crystal's structure and ground state.", "r²SCAN puts Eu's filled 4f levels too high, which narrows the gap of a compound of divalent Eu or closes it, and its volume can be 5% too small. It also binds trivalent Eu too weakly, by about 0.6 eV for each Eu atom beyond its usual error, in our test against measurement.", "Beside the open 4f shell of trivalent Ce, Eu or Yb, the gap in r²SCAN usually opens at the 4f levels, and was 4 to 8 times too narrow in our tests on five oxides.", "r²SCAN can choose the wrong magnetic order, or give one to a crystal that really has none."], "caution": "Some of these results are doubtful; see the notes after them.", "structure": {"cell": {"a": 9.778, "b": 3.904, "c": 10.104, "beta": 106.62}, "sites": [["Eu", "4i", 0.2209, 0, 0.2043], ["Ti", "4i", 0.3803, 0, 0.5658], ["O", "4i", 0.168, 0, 0.4389], ["O", "4i", 0.3521, 0, 0.7411], ["O", "4i", 0.4233, 0, 0.3794], ["Cl", "4i", 0.112, 0, 0.9017]], "relaxed_in": "r²SCAN", "starting_structure": "a calculated one from the Materials Project"}, "values": {"refractive_index_at_long_wavelengths": 2.01, "electronic_permittivity": 4.06, "refractive_index_at_589_nm": 2.08, "refractive_index_at_589_nm_by_polarisation": {"at 47° from c": 2.02, "at 30° from a": 2.09, "along b": 2.14}, "birefringence_at_long_wavelengths": 0.076, "birefringence_at_589_nm": 0.114, "abbe_number": 16, "onset_of_direct_absorption_at_1_per_μm_eV": 3.12, "onset_above_band_gap_eV": 0.06, "onset_of_direct_absorption_at_10_per_μm_eV": 3.24, "direct_absorption_at_589_nm_per_μm": 0, "efficiency_of_an_ideal_solar_cell_0.5_μm_thick_by_direct_absorption_percent": 3.2}, "ground_state": {"method": "r²SCAN", "program": "dft", "energy_above_hull_meV_per_atom": 0, "magnetic_order": "ferromagnetic", "kind_of_order_is_decided_in_this_method": false}, "notes_on_the_results": {"notes": ["Every transition is moved up by 2.68 eV, which makes the least direct gap 3.12 eV, as in HSE06. The band gap in HSE06 is 3.06 eV, and without phonons nothing is absorbed between the two.", "The transition across r²SCAN's least direct gap, at Γ, is forbidden or nearly so: its Kane energy 2|p|²/m is under 0.01 eV. No transition at that point up to 3.0 eV higher has a mean Kane energy of 1 eV.", "The polarisations' onsets lie close together: their spread, from where one reaches 1 per μm to where all do, is 0.08 eV.", "Up to 10 eV, the mean ε₂, smoothed, has peaks of 1.7 at 3.4 eV, 1.3 at 4.2 eV, 0.71 at 5.0 eV and 4.0 at 7.3 eV.", "Sunlight (AM1.5G) offers 1.5 mA/cm² above the band gap of 3.06 eV, of which a film 500 nm thick on a mirror, with no reflection at its front, absorbs 1.3 by direct transitions. With only the radiative loss of a perfect absorber with that gap, a film's efficiency would be 3.2%. That is as uncertain as the absorption near the edge.", "The shift exceeds the gap that it corrects, so the strength of the absorption near the edge is uncertain. Where that absorption is strong, the index is uncertain too, even at long wavelengths. In a magnet one shift for all transitions is crude, and those within an ion's own shell, which colour many such crystals, are missing. r²SCAN misplaces the f levels of Eu, so the transitions from or to them are unreliable.", "The remaining notes are on the crystal's structure and ground state.", "Its Eu has a moment of about 6 μB, which marks it as trivalent, or nearly so. The real trivalent ion has no moment in its ground state, since its orbital moment, which is left out here, cancels its spin. r²SCAN also puts its one empty majority-spin 4f level at or just above the Fermi level, which closes any real gap or makes it far too narrow.", "The magnetic order is undecided, since the lowest states are too close to rank with confidence.", "The gap depends on the order: in r²SCAN and on the same k-points, another state, with opposed spins and no net moment, has a gap that is 0.06 eV wider."]}, "run_times": {"this_property": ["HSE06 single point with band energies (12 atoms, 54 k-points, bands at 7 k-points, spin-polarised): 45 s on 16 vCPUs (AMD EPYC).", "r²SCAN single point with independent-particle optics, 2 runs (12 atoms, 320 k-points, spin-polarised): 63 s (1 k-point for the optics, 49 empty bands) and 5.6 min (73 empty bands) on 16 vCPUs (AMD EPYC).", "Together these used 2.0 vCPU-hours."]}}